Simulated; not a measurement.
{"series": "Ions by the loss of H from SnHIₙ, in the gas", "what_changes": "the number of I ligands, n", "about": "These values are gathered from the members' own records, and the series may have further members that aren't given here. A pair of members is compared in the methods that have both. The methods disagree on it if two put it in opposite orders, each by more than any stated margin, and it's otherwise too close to tell if one is within that margin. Signs are counted likewise. A percentage is null where the mean size is within the margin. Agreement between methods doesn't show that they're right.", "quantities": [{"quantity": "the threshold at 0 K of dissociative attachment, with the electron on what is lost, in eV", "methods_and_checks": ["A threshold is the least energy that an electron has to bring for the parts at rest, with no barrier or resonance calculated, and a negative one means that the step gives out energy. Single points in PySCF, in a triple-zeta basis with diffuse functions (quadruple zeta for CCSD(T)), on ωB97X-D3(BJ) structures, with a shared spin–orbit shift and, unless the value is vertical, zero-point energy. A member may never have been made. Each ion has the lowest form that any start reached. Other isomers weren't searched for, and may lie lower. Thresholds of attachment aren't checked against measurements."], "members": [{"member": "e⁻ + SnH → Sn + H⁻", "note": "One determinant may give only part of the spin–orbit lowering of the free Sn, so thresholds that produce it may be too high.", "ωB97M-V": 1.79, "PBE0-D3(BJ)": 1.88, "r²SCAN-D4": 1.85, "B2GP-PLYP-D3(BJ)": 1.94, "CCSD(T)": 1.79}, {"member": "e⁻ + SnHI → SnI + H⁻", "ωB97M-V": 1.7, "PBE0-D3(BJ)": 1.79, "r²SCAN-D4": 1.73, "B2GP-PLYP-D3(BJ)": 1.87, "CCSD(T)": 1.75}, {"member": "e⁻ + SnHI2 → SnI2 + H⁻", "ωB97M-V": 0.49, "PBE0-D3(BJ)": 0.61, "r²SCAN-D4": 0.61, "B2GP-PLYP-D3(BJ)": 0.55, "CCSD(T)": 0.47}, {"member": "e⁻ + SnHI3 → SnI3 + H⁻", "ωB97M-V": 1.93, "PBE0-D3(BJ)": 1.93, "r²SCAN-D4": 1.82, "B2GP-PLYP-D3(BJ)": 2.03, "CCSD(T)": 1.98}], "agreement": {"margin": 0.05, "all methods": {"on_each_member's_sign": {"agree": 4, "disagree": 0}, "on_each_pair's_order": {"agree": 4, "disagree": 0, "too_close_to_tell": 2}}, "PBE0-D3(BJ) against ωB97M-V": {"on_each_member's_sign": {"agree": 4, "disagree": 0}, "on_each_pair's_order": {"agree": 5, "disagree": 0, "too_close_to_tell": 1}, "mean_difference": 0.075, "mean_absolute_difference_as_percent_of_the_mean_size": 5.1, "mean_absolute_difference_in_changes_between_members_as_percent_of_their_mean_size": 8.2}, "r²SCAN-D4 against ωB97M-V": {"on_each_member's_sign": {"agree": 4, "disagree": 0}, "on_each_pair's_order": {"agree": 5, "disagree": 0, "too_close_to_tell": 1}, "mean_difference": 0.025, "mean_absolute_difference_as_percent_of_the_mean_size": 5.4, "mean_absolute_difference_in_changes_between_members_as_percent_of_their_mean_size": 16.3}, "B2GP-PLYP-D3(BJ) against ωB97M-V": {"on_each_member's_sign": {"agree": 4, "disagree": 0}, "on_each_pair's_order": {"agree": 6, "disagree": 0}, "mean_difference": 0.12, "mean_absolute_difference_as_percent_of_the_mean_size": 8.1, "mean_absolute_difference_in_changes_between_members_as_percent_of_their_mean_size": 8.6}, "CCSD(T) against ωB97M-V": {"on_each_member's_sign": {"agree": 4, "disagree": 0}, "on_each_pair's_order": {"agree": 5, "disagree": 0, "too_close_to_tell": 1}, "mean_difference": 0.02, "mean_absolute_difference_as_percent_of_the_mean_size": 2.0, "mean_absolute_difference_in_changes_between_members_as_percent_of_their_mean_size": 5.9}}}, {"quantity": "the threshold at 0 K of dissociative ionisation, in eV", "methods_and_checks": ["A threshold is the least energy that an electron has to bring for the parts at rest, with no barrier or resonance calculated, and a negative one means that the step gives out energy. Single points in PySCF, in a triple-zeta basis with diffuse functions (quadruple zeta for CCSD(T)), on ωB97X-D3(BJ) structures, with a shared spin–orbit shift and, unless the value is vertical, zero-point energy. A member may never have been made. Each ion has the lowest form that any start reached. Other isomers weren't searched for, and may lie lower. The check that follows covers only the members that are marked as within it. On 16 measured thresholds of dissociative ionisation (of halomethanes, three hydrides and three carbonyls), ωB97M-V is off by a mean of 0.25 eV (2.1%), which passes the limit of 3% that was set beforehand, as do its trends."], "members": [{"member": "e⁻ + SnH → Sn⁺ + H + 2 e⁻", "ωB97M-V": 9.59, "PBE0-D3(BJ)": 9.62, "r²SCAN-D4": 9.78, "B2GP-PLYP-D3(BJ)": 9.51, "CCSD(T)": 9.65}, {"member": "e⁻ + SnHI → SnI⁺ + H + 2 e⁻", "ωB97M-V": 9.5, "PBE0-D3(BJ)": 9.4, "r²SCAN-D4": 9.47, "B2GP-PLYP-D3(BJ)": 9.31, "CCSD(T)": 9.45}, {"member": "e⁻ + SnHI2 → SnI2⁺ (rearranged) + H + 2 e⁻", "note": "SnI2⁺ has 1 new I–I contact at a bonding distance (3.15 Å). So this value isn't comparable with an intact ion's.", "ωB97M-V": 9.99, "PBE0-D3(BJ)": 9.82, "r²SCAN-D4": 9.94, "B2GP-PLYP-D3(BJ)": 9.71, "CCSD(T)": 9.95}, {"member": "e⁻ + SnHI3 → SnI3⁺ + H + 2 e⁻", "ωB97M-V": 10.43, "PBE0-D3(BJ)": 10.23, "r²SCAN-D4": 10.27, "B2GP-PLYP-D3(BJ)": 10.18, "CCSD(T)": 10.34}], "agreement": {"margin": 0.05, "all methods": {"on_each_member's_sign": {"agree": 4, "disagree": 0}, "on_each_pair's_order": {"agree": 6, "disagree": 0}}, "PBE0-D3(BJ) against ωB97M-V": {"on_each_member's_sign": {"agree": 4, "disagree": 0}, "on_each_pair's_order": {"agree": 6, "disagree": 0}, "mean_difference": -0.11, "mean_absolute_difference_as_percent_of_the_mean_size": 1.3, "mean_absolute_difference_in_changes_between_members_as_percent_of_their_mean_size": 23.8}, "r²SCAN-D4 against ωB97M-V": {"on_each_member's_sign": {"agree": 4, "disagree": 0}, "on_each_pair's_order": {"agree": 6, "disagree": 0}, "mean_difference": -0.0125, "mean_absolute_difference_as_percent_of_the_mean_size": 1.1, "mean_absolute_difference_in_changes_between_members_as_percent_of_their_mean_size": 33.5}, "B2GP-PLYP-D3(BJ) against ωB97M-V": {"on_each_member's_sign": {"agree": 4, "disagree": 0}, "on_each_pair's_order": {"agree": 6, "disagree": 0}, "mean_difference": -0.2, "mean_absolute_difference_as_percent_of_the_mean_size": 2.0, "mean_absolute_difference_in_changes_between_members_as_percent_of_their_mean_size": 20.7}, "CCSD(T) against ωB97M-V": {"on_each_member's_sign": {"agree": 4, "disagree": 0}, "on_each_pair's_order": {"agree": 6, "disagree": 0}, "mean_difference": -0.03, "mean_absolute_difference_as_percent_of_the_mean_size": 0.6, "mean_absolute_difference_in_changes_between_members_as_percent_of_their_mean_size": 14.4}}}, {"quantity": "the threshold at 0 K of dissociative attachment, with the electron on what remains, in eV", "methods_and_checks": ["A threshold is the least energy that an electron has to bring for the parts at rest, with no barrier or resonance calculated, and a negative one means that the step gives out energy. Single points in PySCF, in a triple-zeta basis with diffuse functions (quadruple zeta for CCSD(T)), on ωB97X-D3(BJ) structures, with a shared spin–orbit shift and, unless the value is vertical, zero-point energy. A member may never have been made. Each ion has the lowest form that any start reached. Other isomers weren't searched for, and may lie lower. Thresholds of attachment aren't checked against measurements."], "members": [{"member": "e⁻ + SnH → Sn⁻ + H", "ωB97M-V": 1.44, "PBE0-D3(BJ)": 1.22, "r²SCAN-D4": 1.17, "B2GP-PLYP-D3(BJ)": 1.33, "CCSD(T)": 1.28}, {"member": "e⁻ + SnHI → SnI⁻ + H", "ωB97M-V": 0.99, "PBE0-D3(BJ)": 0.86, "r²SCAN-D4": 0.83, "B2GP-PLYP-D3(BJ)": 0.94, "CCSD(T)": 0.94}, {"member": "e⁻ + SnHI2 → SnI2⁻ + H", "ωB97M-V": -0.69, "PBE0-D3(BJ)": -0.72, "r²SCAN-D4": -0.66, "B2GP-PLYP-D3(BJ)": -0.78, "CCSD(T)": -0.72}, {"member": "e⁻ + SnHI3 → SnI3⁻ + H", "ωB97M-V": -1.22, "PBE0-D3(BJ)": -1.28, "r²SCAN-D4": -1.27, "B2GP-PLYP-D3(BJ)": -1.34, "CCSD(T)": -1.21}], "agreement": {"margin": 0.05, "all methods": {"on_each_member's_sign": {"agree": 4, "disagree": 0}, "on_each_pair's_order": {"agree": 6, "disagree": 0}}, "PBE0-D3(BJ) against ωB97M-V": {"on_each_member's_sign": {"agree": 4, "disagree": 0}, "on_each_pair's_order": {"agree": 6, "disagree": 0}, "mean_difference": -0.11, "mean_absolute_difference_as_percent_of_the_mean_size": 10.1, "mean_absolute_difference_in_changes_between_members_as_percent_of_their_mean_size": 6.6}, "r²SCAN-D4 against ωB97M-V": {"on_each_member's_sign": {"agree": 4, "disagree": 0}, "on_each_pair's_order": {"agree": 6, "disagree": 0}, "mean_difference": -0.113, "mean_absolute_difference_as_percent_of_the_mean_size": 11.8, "mean_absolute_difference_in_changes_between_members_as_percent_of_their_mean_size": 10.5}, "B2GP-PLYP-D3(BJ) against ωB97M-V": {"on_each_member's_sign": {"agree": 4, "disagree": 0}, "on_each_pair's_order": {"agree": 6, "disagree": 0}, "mean_difference": -0.0925, "mean_absolute_difference_as_percent_of_the_mean_size": 8.5, "mean_absolute_difference_in_changes_between_members_as_percent_of_their_mean_size": 2.4}, "CCSD(T) against ωB97M-V": {"on_each_member's_sign": {"agree": 4, "disagree": 0}, "on_each_pair's_order": {"agree": 6, "disagree": 0}, "mean_difference": -0.0575, "mean_absolute_difference_as_percent_of_the_mean_size": 5.8, "mean_absolute_difference_in_changes_between_members_as_percent_of_their_mean_size": 5.5}}}]}